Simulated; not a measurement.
{"formula": "Cu7P12S9Cl7", "space_group": "P6_3mc", "property": "refractive index and optical absorption", "method": {"name": "r²SCAN by independent particles, moved to HSE06's gap, without excitons, local fields, phonons or spin–orbit coupling", "program": "dft", "known_error": "In our tests on 54 crystals with direct gaps over 1.2 eV, it missed the refractive index measured below the gap by 3% on average, while Abbe numbers were about a quarter too high, and absorption near the edge was often only half the measured."}, "notes": ["Local fields, which are strong in a molecule or a molecular ion, would lower the index most along its bonds, and can halve the birefringence.", "The onsets share the error of HSE06's gap. In our tests on 80 compounds of Cu or Ag, HSE06 missed the measured gap by 0.35 eV on average, and was usually too narrow.", "Coordinates of k are in the reciprocal axes of the conventional cell.", "The remaining notes are on the crystal's structure and ground state.", "r²SCAN binds monovalent Cu in halides too weakly against divalent Cu and the metal, by 0.3 to 0.5 eV for each Cu atom in our tests against measurement. So it makes the real CuCl, CuBr and CuI unstable, and halides with less Cu too stable.", "r²SCAN puts Cu's and Ag's filled d levels too high, so such a compound's gap is typically 0.6 to 1.1 eV too narrow, and can close."], "structure": {"cell": {"a": 16.599, "c": 6.252}, "sites": [["Cu", "2b", "1/3", "2/3", 0], ["Cu", "6c", 0.0788, 0.9212, 0.0458], ["Cu", "6c", 0.4552, 0.5448, 0.5525], ["P", "6c", 0.1488, 0.8512, 0.1593], ["P", "6c", 0.2605, 0.7395, 0.135], ["P", "12d", 0.1675, 0.4751, 0.4238], ["S", "6c", 0.2031, 0.7969, 0.9318], ["S", "12d", 0.0702, 0.3373, 0.3515], ["Cl", "2b", "1/3", "2/3", 0.6389], ["Cl", "6c", 0.0733, 0.9267, 0.6732], ["Cl", "6c", 0.4697, 0.5303, 0.9144]], "relaxed_in": "r²SCAN", "starting_structure": "a calculated one from the Materials Project"}, "values": {"refractive_index_at_long_wavelengths": 2.43, "electronic_permittivity": 5.91, "refractive_index_at_589_nm": 2.6, "refractive_index_at_589_nm_by_polarisation": {"across c": 2.68, "along c": 2.42}, "birefringence_at_long_wavelengths": 0.19, "birefringence_at_589_nm": 0.263, "abbe_number": 10, "onset_of_direct_absorption_at_1_per_μm_eV": 2.96, "onset_above_band_gap_eV": 0.27, "onset_of_direct_absorption_at_10_per_μm_eV": 3.3, "direct_absorption_at_589_nm_per_μm": 0, "efficiency_of_an_ideal_solar_cell_0.5_μm_thick_by_direct_absorption_percent": 4.5}, "ground_state": {"method": "r²SCAN", "program": "dft", "energy_above_hull_meV_per_atom": 1, "magnetic_order": "none"}, "notes_on_the_results": {"notes": ["Every transition is moved up by 0.99 eV, which makes the least direct gap 2.90 eV, as in HSE06. The band gap in HSE06 is 2.69 eV, and without phonons nothing is absorbed between the two.", "The transition across r²SCAN's least direct gap, at a point near k = (0, 0, 0.36), is weak: its Kane energy 2|p|²/m is 0.04 eV, as a mean over polarisations (0.07 across c and 0.00 along c). That is summed over the 2 transitions within about 0.03 eV of the lowest. The first transition at that point whose mean Kane energy is 1 eV or more lies 0.53 eV higher.", "Some polarisation reaches 1 per μm at 2.95 eV, and at 3.11 eV all of them do, a spread of 0.16 eV. By axis, it is first reached at 2.95 eV across c and 3.11 eV along c.", "Up to 10 eV, the mean ε₂, smoothed by 0.1 eV, has 5 peaks, of which the lowest in energy and the most prominent are 5.2 at 3.7 eV, 6.8 at 4.4 eV, 6.2 at 8.2 eV and 6.3 at 9.2 eV.", "Sunlight (AM1.5G) offers 4.1 mA/cm² above the band gap of 2.69 eV, of which a film 500 nm thick on a mirror, with no reflection at its front, absorbs 2.1 by direct transitions. With only the radiative loss of a perfect absorber with that gap, a film's efficiency would be 4.5%."]}, "run_times": {"this_property": ["HSE06 single point with band energies (70 atoms, 3 k-points, bands at 7 k-points): 6.6 min on 32 vCPUs (Intel Xeon).", "r²SCAN single point with independent-particle optics (70 atoms, 20 k-points, 576 bands, k·p interpolation between the k-points): 3.9 min on 16 vCPUs (Intel Xeon).", "r²SCAN single point with independent-particle optics (70 atoms, 20 k-points, 1 k-point for the optics, 113 empty bands): 2.9 min on 16 vCPUs (Intel Xeon).", "Together these used 5.3 vCPU-hours."]}}